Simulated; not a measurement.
{"formula": "Ba4Au3Ge20", "space_group": "Pm-3n", "property": "Mössbauer parameters", "of": {"nucleus": "197Au"}, "method": {"name": "r²SCAN", "program": "dft", "known_error": "Those of linear gold(I) were 11 to 38% too small, and those of square-planar gold(III) up to 1.9 mm/s off, most of all where the measured one is near zero."}, "notes": ["Spin–orbit coupling is left out, which can move the gradients at and beside Au. In our tests it moved some heavy elements' by next to nothing, and Bi's in Bi₂Se₃ by over half.", "The line was fitted to shifts from −1.47 to +2.45 mm/s, so one outside that range may be further off."], "structure": {"cell": {"a": 10.838}, "sites": [["Ba", "2a", 0, 0, 0], ["Ba", "6c", 0.25, 0, 0.5], ["Au", "6d", 0.25, 0.5, 0], ["Ge", "16i", 0.1832, 0.1832, 0.1832], ["Ge", "24k", 0, 0.117, 0.3084]], "relaxed_in": "r²SCAN", "starting_structure": "a calculated one from the Materials Project"}, "values": {"sites": {"Au": {"isomer_shift_mm_per_s": null, "quadrupole_splitting_mm_per_s": -0.41, "Vzz_1e21_V_per_m2": -3.83, "asymmetry": 0, "Vzz_axis": "along ⟨100⟩"}}}, "ground_state": {"method": "r²SCAN", "program": "dft", "energy_above_hull_meV_per_atom": 0, "magnetic_order": "none"}, "notes_on_the_results": {"notes": ["The parameters are for atoms at rest. Velocities are for the γ ray of 77.3 keV. The splitting has the sign of eQVzz, for the ground level's tabulated quadrupole moment Q of +547 mb (Stone, IAEA, INDC(NDS)-0833, 2021).", "At Au the isomer shift comes out as +2.69 mm/s.", "By Löwdin's projections in the DFT code, Au's d orbitals hold 9.59 electrons, and dxy + dx²−y² − (dxz + dyz)/2 − dz² is +0.01, with z along the axis of Vzz. These counts move charge from anions to cations, so they compare only between sites with like neighbours, and to about 0.03 electron. A positive imbalance makes Vzz more positive, but uneven p orbitals, which aren't counted, often outweigh it.", "The isomer shift is against a source in Pt, from the density at the nucleus by a straight line that is fitted to the measured shifts of 12 sites. It misses those by nearly a fifth of their range, so the shift isn't given as a value.", "The remaining notes are on the crystal's structure and ground state.", "The ground state's Fermi level lies about 0.1 eV below a gap of about 0.5 eV, with 2 holes between them for every 54 atoms."]}, "run_times": {"this_property": ["r²SCAN single point with electric field gradients (54 atoms, 5×5×5 k-mesh): 79 s on 4 vCPUs (Intel Xeon).", "r²SCAN single point with electric field gradients on a coarser k-mesh as a check (54 atoms, 54 k-points): 2.0 min on 4 vCPUs (Intel Xeon).", "r²SCAN single point (54 atoms, 5×5×5 k-mesh): 2.1 min on 16 vCPUs (Intel Xeon).", "Together these used 48 vCPU-minutes."]}}